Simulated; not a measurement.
{"formula": "Ca2LuBiO6", "space_group": "P2_1/c", "property": "band gap", "method": {"name": "HSE06, without phonons or spin–orbit coupling, but for the values that name the coupling", "program": "dft", "known_error": "In our tests on 150 semiconductors to which it gave 1 to 4 eV, HSE06 missed the measured gap by 0.3 eV on average, and was up to about 1 eV too narrow in ionic ones."}, "notes": ["The change that spin–orbit coupling makes to the gap is from HSE06 made self-consistent with it.", "Coordinates of k are in the reciprocal axes of the conventional cell."], "values": {"band_gap_eV": 3.74, "gap_type": "indirect", "valence_top_at": "zone-boundary point k = (0.5, 0, 0)", "conduction_bottom_at": "Γ", "least_direct_gap_eV": 3.87, "least_direct_gap_at": "Γ", "band_gap_with_spin_orbit_eV": 3.75, "least_direct_gap_with_spin_orbit_eV": 3.89}, "structure": {"cell": {"a": 5.646, "b": 5.868, "c": 9.903, "beta": 124.72}, "sites": [["Ca", "4e", 0.2654, 0.0557, 0.7494], ["Lu", "2a", 0, 0, 0], ["Bi", "2d", 0.5, 0, 0.5], ["O", "4e", 0.138, 0.052, 0.2565], ["O", "4e", 0.2605, 0.6926, 0.0607], ["O", "4e", 0.3774, 0.2031, 0.0645]], "relaxed_in": "r²SCAN", "starting_structure": "a calculated one from the Open Quantum Materials Database"}, "ground_state": {"method": "r²SCAN", "program": "dft", "energy_above_hull_meV_per_atom": 0, "band_gap_eV": 2.54, "band_gap_with_spin_orbit_eV": 2.42, "magnetic_order": "none"}, "run_times": {"this_property": ["HSE06 single point with band energies, 2 runs (20 atoms): 18 s (36 k-points, bands at 8 k-points) and 19 s (18 k-points, bands at 1 k-point) on 16 vCPUs (AMD EPYC).", "HSE06+SOC single point with band energies (20 atoms, 18 k-points, bands at 1 k-point): 86 s on 32 vCPUs (Intel Xeon).", "Together these used 56 vCPU-minutes."]}}